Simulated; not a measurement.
{"formula": "Ba2InF8", "space_group": "P-1", "property": "orbital make-up of the electronic states", "method": {"name": "r²SCAN, with Löwdin's projections of the states", "program": "our DFT code", "known_error": "In our tests on 61 crystals, our DFT code and VASP agreed within 0.05 eV on a centre and 1 point on a share nine times in ten, but another choice of orbitals often changes a share by 10 to 60% of itself, and typically moves a centre by 0.1 eV, or by 0.3 for an early metal's d and 0.7 for a metal's p."}, "notes": ["Our DFT code projects the states on free atoms' orbitals, made orthogonal by Löwdin's method, and our own script averages over energy, so counts and shares are approximate.", "A shell's centre is the mean energy of the middle 80% of its filled states, over all its element's atoms, and its marks are the means around their 10% and 90% points. Its count includes its share of the bonds, so a formally empty shell has one too.", "What a shell has below the lowest energy that is counted, as in the 2s bands of N, O and F, is left out, so its count can be short.", "Energies are from the valence-band top, and states are counted down to −12 eV, or −17 for Ba 5p and In 5s. A shell may have gaps between its marks, so its centre is a mean and needn't be a level. Weight in a distant band can pull a mark far out, and the centre too.", "The shares of the highest filled and the lowest empty state are means over any states that are degenerate with them. Those within 0.3 eV can differ, since a flatter band nearby can outweigh that state.", "The rest of the states lies in shells that aren't named, such as most elements' outer s, or in no orbital, as between the atoms. Most metals' empty p shells aren't projected on, so their neighbours' counts and shares take in part of that weight.", "The empty d shell of Ba is projected on for the shares, and not for the counts.", "The d shell of Ba is wide enough to take in part of the neighbours' states, so its weight in the filled states can be too high.", "These states are calculated without spin–orbit coupling, which would split Ba 5p and In 5p.", "The remaining notes are on the crystal's structure and ground state.", "Where the moments lie on non-metals, the gap in r²SCAN can be far narrower than a hybrid functional's.", "r²SCAN can choose the wrong magnetic order, or give one to a crystal that really has none."], "caution": "The crystal's structure or ground state is in some doubt; see the notes after the results.", "structure": {"cell": {"a": 4.763, "b": 5.683, "c": 7.408, "alpha": 113.99, "beta": 106, "gamma": 89.5}, "sites": [["Ba", "2i", 0.2358, 0.3428, 0.7204], ["In", "1a", 0, 0, 0], ["F", "2i", -0.0079, 0.2271, 0.3061], ["F", "2i", 0.1988, 0.727, 0.0965], ["F", "2i", 0.3834, 0.8698, 0.5161], ["F", "2i", 0.3711, 0.241, 0.0633]], "relaxed_in": "r²SCAN", "starting_structure": "a calculated one from the Alexandria database"}, "values": {"filled_shells": {"Ba 5p": {"electrons_per_atom": 5.9, "centre_eV": -8.57, "lower_mark_eV": -8.8, "upper_mark_eV": -7.5}, "In 5s": {"electrons_per_atom": 0.4, "centre_eV": -3.78, "lower_mark_eV": -3.9, "upper_mark_eV": -3.6}, "In 5p": {"electrons_per_atom": 0.5, "centre_eV": -2.29, "lower_mark_eV": -4.0, "upper_mark_eV": -1.4}, "F 2p": {"electrons_per_atom": 5.7, "centre_eV": -1.25, "lower_mark_eV": -2.9, "upper_mark_eV": -0.4}}, "shares_within_0.3_eV_of_the_valence_band_top_percent": {"F 2p": 98, "Ba 5d": 1, "the rest": 2}, "shares_within_0.3_eV_of_the_conduction_band_bottom_percent": {"F 2p": 97, "Ba 5d": 1, "the rest": 2}, "shares_of_the_highest_filled_state_percent": {"F 2p": 98, "the rest": 2}, "shares_of_the_lowest_empty_state_percent": {"F 2p": 96, "Ba 5d": 1, "In 5p": 1, "the rest": 2}, "other_spins_edge_below_the_valence_band_top_eV": 0.01, "other_spins_edge_above_the_conduction_band_bottom_eV": 4.64, "top_and_bottom_have_opposite_spins": false}, "ground_state": {"method": "r²SCAN", "program": "our DFT code", "energy_above_hull_meV_per_atom": 70, "magnetic_order": "ferromagnetic", "kind_of_order_is_decided_in_this_method": false}, "notes_on_the_results": {"notes": ["The highest energy at which Ba 5p holds most of the states is −8.27 eV, and the next band begins 4.05 eV above that.", "The remaining notes are on the crystal's structure and ground state.", "The crystal's relaxation moved far from the starting structure.", "The magnetic order is undecided, since the lowest states are too close to rank with confidence."]}, "run_times": {"this_property": ["Our DFT code, r²SCAN single point with density of states, 2 runs (11 atoms, 120 k-points, 1,188-point k-mesh for the density of states, spin-polarised): 61 to 67 s each on 16 vCPUs (AMD EPYC).", "Of these, the runs added for the analysis of the shells (methods run: r²SCAN) used 16 vCPU-minutes.", "Of these, the runs added for the analysis of the band edges (methods run: r²SCAN) used 18 vCPU-minutes.", "A calculation may also rest on runs that weren't added for it."]}}